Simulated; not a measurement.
{"film": "amorphous InGaZnO₄ of low density (5.53 g/cm³)", "defect": "one added H", "method": "Plane-wave PAW DFT in VASP 6.6.1, with the potentials In_d, Ga_d_GW, Zn, O and H, at 450 eV, in a periodic amorphous cell of about 72 metal atoms, made self-consistent at the one k-point (¼, ¼, ¼). Each run begins with a rough one in PBEsol, which in a charged cell gives a BRMIX warning, as it starts from neutral atoms. Every run is a single point at a structure that r²SCAN relaxed in our DFT code, in a cell that a learned potential had quenched. A defect's structure is a minimum from a search about one site. It needn't be the lowest there, nor its charge the stable one. The cell has one defect for about 100 O, and a uniform background cancels any charge. Its O are matched to the perfect film's by the least movement, which also names any vacant site, and a distance from the defect is from the nearest of that site and its H. r²SCAN and LAK are meta-GGAs, and HSE06 is a screened hybrid. A shift is a core electron's binding energy, as XPS sees it, less its element's mean in the perfect cell. An initial-state shift has no hole, and is that of the depth of r²SCAN's 1s level, for the metals too. A shift with the hole comes from the cost in total energy of taking an electron from one atom's O 1s, In 3d, Ga 2p or Zn 2p shell and out of the cell, while the valence electrons relax, without spin, and the atoms and the other core electrons are held. That cost less the 1s level's depth is set against its mean over eight O, or two atoms of that metal, drawn at random from the perfect cell, and the difference is added to the initial-state shift. A defect's cell is aligned with the perfect one on the levels of the half of the atoms that lie furthest from the defect. The atoms described are any hydroxyl's O, the nearest metal to any H on metal and, where electrons are trapped, the nearby metal or pair of metals whose spheres gain most s electrons in r²SCAN. Beside an H, those must also match the metals that hold the electrons in our DFT code. If that leaves no O or no metal, the most changed one is added, which is that within 4 Å whose 1s level the defect moves most, up or down. In, Ga and Zn count as bonded to O within 2.65, 2.35 and 2.5 Å, and to H within 2.45, 2.2 and 2.25, and H to O within 1.3.", "film's_making": "The film is modelled by 8 cubic, periodic and stoichiometric cells of 168 atoms, with no surface and no hydrogen of their own. A learned potential cooled each from a melt, at 10 K/ps from 1,900 to 700 K, in a swollen box that it then released, which left it less dense, with wider voids. r²SCAN relaxed the cells to zero pressure, though a cube keeps a shear stress of about 1 GPa, and aged them: it put a vacancy (neutral, and +2) or a proton at each O, or a hydride beside each metal atom, relaxed, undid that and relaxed again, and kept any form that was over 0.04 eV lower with no O–O or metal–metal bond. A wider search can still find lower ones. A sputtered or ALD film isn't made so, and its structure may differ.", "known_errors": "An initial-state shift can have the wrong sign beside a defect: in our first 450 or so defects, r²SCAN's hole added 0.4 to 1.0 eV at a hydroxyl, and took 0.3 to 1.0 eV from a metal with trapped electrons, 0.2 ± 0.1 from a hydride's metal and 0.1 ± 0.2 from an O beside a vacancy. Beside a charged defect that was alone, with no free carriers, the shifts would be roughly 0.2 eV higher for each positive charge and lower for each negative one, which can be 100% of them, and that isn't added. The few drawn atoms leave the zero of the shifts with a hole unsure by about 0.04 eV, or 8% of a shift of 0.5 eV. In five defects' cells, a cutoff of 600 eV or four k-points moved r²SCAN's shifts by at most 0.01 eV, or 2% of their mean size. Between gases, such shifts were within about 5% of those of PySCF with all electrons, though each metal had only two or three gases. No larger cell was tried, and no second code has repeated a film.", "lab_check": "Against hydroxyls' measured O 1s shifts in eight crystalline hydroxides and oxyhydroxides, r²SCAN's were 14% (0.16 eV) off on average, mostly too small, which passes our bar of 25%. LAK's and HSE06's were 12% off. In amorphous InGaZnO₄, ZnGa₂O₄ and ZnAl₂O₄, seven separations of O 1s from a metal's line, less the same in that metal's own oxide, were 92% (0.23 eV) off in r²SCAN, which misses that bar, though the sources themselves scatter by 0.1 to 0.3 eV. The shifts of metal–metal bonds in GaSe and InSe had the right sign and were 33% too small, but are too few for a test. No shift at a vacancy or a hydride was checked.", "series": "XPS shifts: added H atoms in amorphous InGaZnO₄ of low density (5.53 g/cm³)", "cell": {"name": "cell 5, site 166", "atoms_with_no_defect": "In24 Ga24 Zn24 O96", "side_Å": 13.09, "film's_density_g/cm³": 5.53}, "charge": "−1", "hydrogen_is": "H on metal", "atoms_within_4_Å_of_the_defect_or_described_below,_by_their_numbers_in_this_cell,_xyz_in_Å": "H 168: 0.00 0.00 0.00; Zn 69: -0.46 0.70 1.39; Zn 52: 1.46 -0.65 -0.71; In 17: -1.53 -0.81 -1.52; O 77: 0.32 -0.60 -2.39; O 80: -1.95 -1.95 0.21; O 141: 2.12 -1.71 0.78; O 133: -2.50 0.99 -0.95; O 79: -0.90 2.60 0.89; O 166: 2.01 2.10 0.25; O 145: 0.90 0.95 2.82; O 109: -1.72 -0.25 2.58; Ga 34: -1.75 2.65 -0.79; Zn 53: 0.18 1.38 -3.18; O 112: 3.26 -0.58 -1.38; Ga 35: -2.77 -1.53 1.78; O 144: -0.52 2.96 -2.06; Zn 57: 0.86 3.47 1.03; Ga 43: 2.66 1.68 1.98; Zn 50: -1.19 -3.70 0.04", "about_this_form": ["This form came from a search for H on metal, which usually isn't the lowest at this charge: in r²SCAN a hydroxyl beside a metal–metal bond is often lower."], "atoms": [{"line": "O 1s of atom 166", "is": "the most changed O within 4 Å", "neighbours_(and_how_many_O_each_metal_has)": "Ga at 1.89 Å (5 O), Zn at 1.94 Å (4 O), Zn at 1.95 Å (4 O)", "from_the_defect_Å": 2.92, "in_the_perfect_film": "Ga at 1.91 Å (5 O), Zn at 2.01 Å (4 O), Zn at 2.03 Å (4 O), Zn at 2.19 Å (5 O)", "moved_from_there_Å": 0.41, "initial-state_shift_in_r²SCAN_eV": -0.22, "of_which_the_change_from_the_perfect_film_eV": -0.58, "shift_with_the_hole_eV": {"r²SCAN": -0.38, "LAK": -0.37, "HSE06": -0.41}}, {"line": "Zn 2p of atom 69", "is": "the nearest metal to an H on metal", "neighbours": "O at 1.97, 1.99 and 2.02 Å; H at 1.63 Å; nearest metal Zn at 2.77 Å", "from_the_defect_Å": 1.63, "in_the_perfect_film": "O at 1.88, 1.88 and 2.00 Å; nearest metal Zn at 2.71 Å", "moved_from_there_Å": 0.63, "initial-state_shift_in_r²SCAN_eV": 0.38, "of_which_the_change_from_the_perfect_film_eV": -0.72, "shift_with_the_hole_eV": {"r²SCAN": 0.09, "LAK": 0.06, "HSE06": 0.07}}], "other_atoms_within_4_Å": {"columns": "the atom (and its neighbours), its distance from the defect in Å, its initial-state shift in r²SCAN, and the change in that from the perfect film, in eV", "rows": ["Zn 52 (3 O and 1 H, was 4 O) 1.74 0.11 0.13", "In 17 (4 O and 1 H, was 4 O) 2.30 0.31 -0.05", "O 77 (InZn3) 2.49 0.11 -0.30", "O 80 (InGaZn) 2.76 0.00 -0.19", "O 141 (InZn2) 2.83 -0.76 -0.05", "O 133 (In2Ga) 2.85 0.41 -0.12", "O 79 (InGaZn2) 2.89 0.43 -0.33", "O 145 (InGaZn2) 3.11 -0.13 -0.14", "O 109 (GaZn2) 3.11 -0.07 -0.42", "Ga 34 (4 O) 3.28 0.25 -0.10", "Zn 53 (5 O) 3.47 -0.29 0.00", "O 112 (GaZn2, was GaZn3) 3.59 -0.81 -0.34", "Ga 35 (4 O) 3.64 -0.06 -0.17", "O 144 (Ga2Zn) 3.64 0.31 0.00", "Zn 57 (4 O) 3.72 0.09 -0.35", "Ga 43 (5 O) 3.72 0.07 -0.09", "Zn 50 (4 O) 3.88 -0.34 0.02"]}, "initial-state_shifts_in_r²SCAN_of_the_cell's_96_O": {"mean_change_from_the_perfect_film_of_the_10_within_4_Å_eV": -0.25, "greatest_eV": {"here": 0.73, "at_the_same_sites_in_the_perfect_film": 0.98}, "number_over_+0.8_eV": {"here": 0, "at_the_same_sites_in_the_perfect_film": 4}}, "rough_addition_to_the_shifts_beside_the_defect_if_it_were_alone,_with_no_background_or_free_carriers,_as_a_point_charge_in_the_film's_calculated_static_permittivity_eV": -0.23, "mean_seconds_for_one_hole_on_16_vCPUs,_with_the_last_two_starting_from_r²SCAN's_orbitals": {"the start in PBEsol": 340, "r²SCAN": 548, "LAK": 630, "HSE06": 3314}, "run_times": ["r²SCAN ground state, with core levels and field gradients, in VASP, 2 runs (168 to 169 atoms): 653 to 986 s each on 16 vCPUs (AMD EPYC, Intel Xeon).", "single points with a core hole in r²SCAN, then LAK, then HSE06, in VASP, 2 runs (169 atoms): 4,511 to 5,156 s each on 16 vCPUs (Intel Xeon).", "LAK ground state, with core levels and field gradients, in VASP (169 atoms): 644 s on 16 vCPUs (Intel Xeon).", "HSE06 ground state, with core levels and field gradients, in VASP (169 atoms): 3,803 s on 16 vCPUs (AMD EPYC)."]}